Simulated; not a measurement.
{"formula": "SrNb2O4", "space_group": "Pbcm", "property": "refractive index and optical absorption", "method": {"name": "r²SCAN by independent particles, moved to HSE06's gap, without excitons, local fields, phonons or spin–orbit coupling", "program": "dft", "known_error": "In our tests on 54 crystals with direct gaps over 1.2 eV, it missed the refractive index measured below the gap by 3% on average, while Abbe numbers were about a quarter too high, and absorption near the edge was often only half the measured."}, "notes": ["The onsets share the error of HSE06's gap. In our tests on 150 semiconductors to which it gave 1 to 4 eV, HSE06 missed the measured gap by 0.3 eV on average, and was up to about 1 eV too narrow in ionic ones.", "Coordinates of k are in the reciprocal axes of the conventional cell.", "The remaining notes are on the crystal's structure and ground state.", "The gap in r²SCAN is typically 20 to 30% too narrow, by our tests."], "values": {"refractive_index_at_long_wavelengths": 2.71, "electronic_permittivity": 7.33, "refractive_index_at_589_nm": 3.1, "refractive_index_at_589_nm_by_polarisation": {"along a": 3.45, "along b": 2.27, "along c": 3.43}, "birefringence_at_long_wavelengths": 0.776, "birefringence_at_589_nm": 1.182, "abbe_number": null, "onset_of_direct_absorption_at_1_per_μm_eV": 2.45, "onset_above_band_gap_eV": 0.55, "onset_of_direct_absorption_at_10_per_μm_eV": 2.54, "direct_absorption_at_589_nm_per_μm": 0, "efficiency_of_an_ideal_solar_cell_0.5_μm_thick_by_direct_absorption_percent": 11.6}, "structure": {"cell": {"a": 5.092, "b": 12.537, "c": 5.879}, "sites": [["Sr", "4d", 0.1987, 0.0036, 0.25], ["Nb", "4c", 0.3454, 0.25, 0], ["Nb", "4d", 0.1572, 0.7472, 0.25], ["O", "4d", 0.4876, 0.6461, 0.25], ["O", "4d", 0.4886, 0.8507, 0.25], ["O", "8e", 0.0093, 0.1445, 0.5044]], "relaxed_in": "r²SCAN", "starting_structure": "a calculated one from the Materials Project"}, "ground_state": {"method": "r²SCAN", "program": "dft", "energy_above_hull_meV_per_atom": 0, "magnetic_order": "none"}, "notes_on_the_results": {"notes": ["Every transition is moved up by 0.56 eV, which makes the least direct gap 2.22 eV, as in HSE06. The band gap in HSE06 is 1.89 eV, and without phonons nothing is absorbed between the two.", "The transition across r²SCAN's least direct gap, at a point near k = (0, 0, 0.17), is weak: its Kane energy 2|p|²/m is 0.06 eV, as a mean over polarisations (0.18 along a, 0.00 along b and 0.00 along c). The first transition at that point whose mean Kane energy is 1 eV or more lies 0.47 eV higher.", "Some polarisation reaches 1 per μm at 2.40 eV, and at 2.53 eV all of them do, a spread of 0.12 eV. By axis, it is first reached at 2.40 eV along a, 2.53 eV along b and 2.46 eV along c.", "Up to 9 eV, the mean ε₂, smoothed, has peaks of 5.2 at 2.7 eV, 10 at 4.2 eV and 5.1 at 5.8 eV.", "The mean index rises by 1.1649 from 656 to 486 nm, for an Abbe number of 1.8, which doesn't count, since the crystal absorbs at or near those wavelengths.", "Sunlight (AM1.5G) offers 17.2 mA/cm² above the band gap of 1.89 eV, of which a film 500 nm thick on a mirror, with no reflection at its front, absorbs 8.0 by direct transitions. With only the radiative loss of a perfect absorber with that gap, a film's efficiency would be 11.6%. With so indirect a gap a real film also absorbs with a phonon's help, as silicon does, and could be far more efficient."]}, "run_times": {"this_property": ["HSE06 single point with band energies (28 atoms, 64 k-points, bands at 3 k-points): 66 s on 32 vCPUs (Intel Xeon).", "r²SCAN single point with independent-particle optics, 2 runs (28 atoms, 48 k-points): 45 s (1 k-point for the optics, 100 empty bands) and 12 min (142 empty bands) on 4 vCPUs (AMD EPYC).", "Together these used 86 vCPU-minutes."]}}